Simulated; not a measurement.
{"formula": "YCuAs2", "space_group": "P4/nmm", "property": "relaxed structure and formation energy", "method": {"name": "r²SCAN", "program": "dft", "known_error": "On compounds other than oxides and halides in our tests, it missed measured formation enthalpies by 0.06 eV per atom and volumes by 1.6% on average."}, "notes": ["A learned potential took the relaxation's first steps, and DFT finished it. No distortion of lower symmetry was looked for, except any that an order of spins or orbitals brings, so the crystal may be unstable against one.", "The hull is built from a list of measured and predicted phases of these elements, in the same method. Most of those were relaxed by a learned potential and then loosely by DFT, which in a few left the potential's cell as it was.", "In our tests the cohesive energies of 22 transition metals missed by 0.4 eV per atom on average, and a compound carries its elements' errors in proportion.", "The states at the Fermi level are averaged over about 0.1 eV.", "A label such as As1 counts that element's sites, in the structure's order.", "Our list of phases has no other structure of this formula, so none was compared."], "structure": {"origin_choice": 2, "cell": {"a": 3.884, "c": 9.926}, "sites": [["Y", "2c", 0.25, 0.25, 0.2643], ["Cu", "2a", 0.75, 0.25, 0], ["As", "2b", 0.75, 0.25, 0.5], ["As", "2c", 0.25, 0.25, 0.8428]], "relaxed_in": "r²SCAN", "before_relaxation": {"source": "a measured one from the Crystallography Open Database", "space_group": "P4/nmm", "origin_choice": 2, "cell": {"a": 3.888, "c": 9.881}, "sites": [["Y", "2c", 0.25, 0.25, 0.2624], ["Cu", "2a", 0.75, 0.25, 0], ["As", "2b", 0.75, 0.25, 0.5], ["As", "2c", 0.25, 0.25, 0.8391]]}}, "values": {"formation_energy_eV_per_atom": -0.933, "energy_above_hull_meV_per_atom": 0, "cohesive_energy_eV_per_atom": 4.37, "band_gap_eV": 0.0, "states_at_fermi_level_per_eV_per_atom": 0.21, "unenhanced_sommerfeld_coefficient_mJ_per_K2_per_mol_of_atoms": 0.49, "density_g_per_cm3": 6.7, "volume_Å3_per_atom": 18.72, "magnetic_order": "none", "dimensions_of_bonding": 3, "is_polar": false, "nearest_neighbours_Å": {"Cu–As": 2.49, "As–As": 2.75, "Y–As": 2.94}, "neighbours": {"Y": "8 As (4 at 2.94 and 4 at 3.04 Å) and 4 Cu at 3.26 Å", "Cu": "4 As at 2.49 Å, 4 Cu at 2.75 Å and 4 Y at 3.26 Å [CuAs₄ tetrahedron, angles 102 to 113°]", "As1": "4 As at 2.75 Å and 4 Y at 3.04 Å", "As2": "4 Cu at 2.49 Å and 4 Y at 2.94 Å"}, "shortest_distances_of_other_pairs_Å": {"Y–Y": 3.88}, "lowest_mixture_of_other_formulas": [{"formula": "YAs", "space_group": "Fm-3m", "share_of_atoms": 0.5, "formation_energy_eV_per_atom": -1.816, "structure_is_from": "the Materials Project"}, {"formula": "CuAs10", "space_group": "P-1", "share_of_atoms": 0.275, "formation_energy_eV_per_atom": -0.011, "structure_is_by_analogy": true}, {"formula": "Cu", "share_of_atoms": 0.225}], "energy_above_that_mixture_meV_per_atom": -22}, "measured": ["Measured at an unlisted temperature: a = 3.888 Å and c = 9.881 Å (Zeitschrift für Kristallographie - New Crystal Structures 217, 455, 2002; COD 8100824). The relaxed volume is 0.2% larger. In the measured cell, the relaxed fractional coordinates put every atom within 0.04 Å of its measured place.", "Measured: volume 18.67 Å³/atom (293 K, diffraction)."], "notes_on_the_results": {"notes": ["The formation energy is relative to hcp Y (ferromagnetic in r²SCAN, unlike the real metal; the moments lower it by about 40 meV per atom), fcc Cu and black As (not its usual form).", "The relaxed crystal is itself among the listed phases, one from the Materials Project, and the Materials Project or the COD lists a sample in its space group.", "No lower state came from starting with parallel spins.", "Its electrons could fill whole bands, but these overlap the next by at least 0.99 eV."]}, "run_times": {"relaxation_and_ground_state": ["r²SCAN single point, 5 runs (8 atoms): from 6 s (256 k-points, light settings) to 21 s (256 k-points, spin-polarised, light settings) on 4 vCPUs (AMD EPYC), summing to 59 s.", "r²SCAN relaxation (8 atoms, 256 k-points, 4 steps): 22 s on 4 vCPUs (AMD EPYC).", "r²SCAN single point with band energies (8 atoms, 294 k-points, bands at 156 k-points): 14 s on 4 vCPUs (AMD EPYC).", "Together these used 6.3 vCPU-minutes."]}}